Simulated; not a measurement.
{"title": "Selective deposition: AlEt₃ [triethylaluminium] on a layer of the inhibitor SiMe₃(NMe₂) [(dimethylamino)trimethylsilane] on bare W(110)", "layer": {"each_molecule_binds_by": "SiMe₃(NMe₂) → SiC₅H₁₄N* + ½ H₂", "molecules_in_the_full_cell": 3, "molecules_per_nm2": 2.0, "note": "The layer is taken as given here, whether or not it would form and last at a process's temperature."}, "notation": "A star marks what is bound to the surface, and an inhibitor's group is written as its formula in square brackets.", "series": [{"series": "Selective deposition: AlEt₃ [triethylaluminium] on a layer of SiMe₃(NMe₂) [(dimethylamino)trimethylsilane] on each surface", "what_changes": "the surface"}, {"series": "Selective deposition: each precursor on a layer of SiMe₃(NMe₂) [(dimethylamino)trimethylsilane] on bare W(110)", "what_changes": "the precursor"}, {"series": "Selective deposition: AlEt₃ [triethylaluminium] on a layer of each inhibitor on bare W(110)", "what_changes": "the inhibitor"}], "method": {"slab": "The slab was cut from the bulk crystal, with 4 atomic layers. The lowest 2 are held at the bulk's places. Its pattern was then repeated in a wider cell. Learned potentials proposed the layer's packing. For this record DFT relaxed all but the 42 held atoms of the slab's 147 (W₈₄Si₃C₁₅H₄₂N₃), in a periodic cell of 12.94 by 12.94 Å at 118° (1.48 nm²) that is 27.5 Å high. Those atoms and that height are the full layer's.", "dft": "Plane-wave PAW DFT, with a cutoff of 510 eV (around which the plane waves fade out), a 2×2 mesh of k-points shifted from Γ by 0.5 and 0.5 of a step, Gaussian smearing of 0.2 eV and a dipole correction. Each gas is one molecule in a box, at the same cutoff. Structures were converged on r²SCAN+rVV10's own forces, to 0.05 eV/Å, or at worst 0.1, unless a doubt says otherwise, by our optimiser, in which a learned potential only chooses the next point. Each energy is then a single point with a search for lower electronic states, magnetic ones included. The values in optB88-vdW and rev-vdW-DF2 are such single points on r²SCAN+rVV10's structures, and not those methods' own minima or saddles.", "search": "The structures were proposed by the potential PET-MAD (PET-MAD-S 1.6, learned from r²SCAN without spin), with D3(BJ) added. For binding, the whole precursor was dropped on the layer from up to 32 starts, and the lowest were briefly annealed with the layer. A reaction's own start counts as bound too, unless the potential's way in to it has a hump that would hinder it. A lower start behind such a hump is noted, or listed as a reaction if it binds by over 1.8 eV. Each search's energies count from the lowest, in DFT, of a few forms of the layer alone, among them any lower one that it had itself made. These reactions were searched, unless a note says otherwise: the sort that is fastest on the clean face and up to two others, at the roomiest places that the layer leaves, and the likeliest of a few sorts of attack on the inhibitor. For each, the precursor was lowered into the layer from up to 32 starts, held with its bonds half made, and annealed. The lowest structures were climbed to saddles, or scanned along those bonds. Where the top was low, the precursor was also drawn back out by stages, to look for a higher point on its way in. DFT then converged the best path's top and its products, but didn't follow the path between them. A saddle has a negative curvature in DFT along the reacting bonds, and may have soft unstable motions besides. Where none was reached, the top is a structure that springs held, without the springs' energy, which can lie above or below the true saddle. Where the way in has a top too, the values are for the one whose free energy at 500 K is estimated to be higher, and each rate takes whichever is higher by its own method and temperature. A second learned potential also annealed some of the best structures, and its structure is used where DFT found that clearly lower. A lower pose or path, or another reaction altogether, may exist.", "states": "All of these are r²SCAN+rVV10's, unless a key names another method. An atom's number is its place in the cell, and a bonded neighbour is any atom within about 1.3 times the sum of the covalent radii, which at a saddle can be a mere contact. Energies count from the surface before the step, with any arriving gas far away. Bader's charges are left out where their basins were doubtful, and on a slab with covalent bonds between like atoms, where their signs can mislead. Löwdin's are on another scale, and are too positive by the electrons that their orbitals miss, as their mean shows. The dipole is the whole cell's, and is positive where its positive end is on top. The room above a site is the mean distance to the inhibitors' nearest heavy atom from points 1.5, 3 and 4.5 Å above it, each counted up to 6 Å. Positions are those of the precursor and the atoms that hold it, with the vacuum along +z.", "rates": "Rates are by transition-state theory, from each named method's energies on r²SCAN+rVV10's structures, with a value for each temperature. The spread is the range of the methods' logarithms. rev-vdW-DF2 and optB88-vdW are close kin, so their agreement shows little. Gases are ideal, with their translation, rigid rotation, symmetry number and spin. Estimated vibrations come from a rule of ours, which turns a gas's rigid motions into soft vibrations and is fitted to calculated ones, so their prefactors are only typical ones. On 919 calculated states, most of them outside that fit, it misses the free energy's thermal part by 12% on average (about 13-fold in a rate at 280 °C), and by far more with bulky ligands, so it's shifted to match a like calculated state where there is one. For a bulky precursor that is bonded or reacting on an insulator's layer, that shift instead comes from fits of ours to how tightly its structure is held, made on about 4,000 calculated states. With each face left out in turn, they miss those states' thermal part by 5% on average (about threefold in a rate at 250 °C). They're less sure in the most crowded states, and at a top that is no saddle. On a conductor's layer the same fits are used, and are less sure, since they were made on insulators. They're corrected there by half of their mean miss on the clean face, for that precursor or else for others. Every site is taken to cover 0.2 nm², to match the calculated one, to ignore its neighbours and to trap each molecule that strikes it while it's empty. Desorption follows from that by detailed balance. “At once” marks a constant over kT/h, about 10¹³ s⁻¹, where this theory fails and no spread is given. A reaction's rate is how fast an unreacted site is converted for good, if that were its only reaction. A product can fall back until its by-product leaves, or until a further step uses it up, which is assumed to take a second. Only the time that a site spends unreacted is counted, so a rate can exceed that step's. An H atom that splits off an arriving molecule on a metal is assumed not to return. The rate includes the wait for a molecule, so it can't exceed the collisions, and methods that all reach that limit may still differ on the barrier. Tunnelling, other conformers and a weakly bound molecule's free gliding are left out, so the spread isn't the whole error. These are single steps on an ideal face, and not rates of growth. An unbonded top on the way in has a loose molecule's estimate, plus 0.14 eV at 500 K, which is the mean excess of six such tops' own vibrations on oxides."}, "known_errors": ["This method's transition states missed our check against measurements: r²SCAN+rVV10 put 18 of 19, mostly of small molecules on silicon and metals, lower against the gas than experiments do, and was off by 0.38 eV on average (76% of their mean size, or 3.7 decades in a rate at 250 °C), and rev-vdW-DF2 by 0.30 eV (59%). A second check judged r²SCAN+rVV10's mean errors by pass marks that we fixed beforehand. Its measurements are mostly of small molecules, and its desorptions mostly of weakly bound ones, near 200 K. The 55 free-energy barriers to desorption from metals were 22% off, mostly too high, which passes, but is no better than guessing one value for all (rev-vdW-DF2 was 30% off, mostly too low, and misses). Without Au and Ag r²SCAN+rVV10's error is 32%, which would miss. The 31 on bare oxides and graphite were 18% off, which passes (rev-vdW-DF2 was 29% off, and misses). The 20 prefactors of desorption were 1.5 decades off, mostly too high, which only just passes, but is no better than guessing one value for all. The 16 free-energy barriers to a first reaction on metals were 26% off, mostly too low, which misses (rev-vdW-DF2 was 26% off, mostly too low, and misses). The 14 free-energy barriers to a layer's decomposition on metals were 51% off, mostly too high, which misses, and is no better than guessing one value for all (rev-vdW-DF2 was 50% off, and misses). The worst was four times too high, in a perfect layer that left its fragments no free site, and 3 more layers gave no value. The 10 chances that a precursor reacts at a collision were 4.2 decades off, too high in 8, which misses, and is no better than guessing one value for all (rev-vdW-DF2 was 4.0 decades off, too high in 8, and misses). About half of those references are our estimates from the dose that saturates a face, whereas the calculation is for its best site. The 12 chances that H₂ or CH₄ reacts at a collision with a metal were 1.6 decades off, too high in 12, which passes (rev-vdW-DF2 was 1.0 decades off, too high in 10, and passes). The 43 full layers' densities were 27% off, which misses. On metals the outcome was right for 42 of 43 molecules that react on heating, and 18 of 27 that leave whole, which misses. Another 5 of its slowest cases hadn't ended. No rate was checked for a precursor of Mo, Ru or Hf, on a native oxide, or for any precursor on a layer.", "The layer is one packing in a small periodic cell, on an ideal slab, and a missing molecule repeats in every cell. A real layer has a range of gaps, and boundaries and dirt, and can spread aside to make room. A co-reactant can also change it, as by hydrolysing a silane's remaining ligands. So these numbers don't say whether a real film grows. No barrier in a layer has been checked against a measurement.", "Forty cases on layers were searched again, from another seed and with twice the effort. In r²SCAN+rVV10, 76 bound states moved by 0.06 eV on average (5% of the binding), and three were lower by 0.2 to 0.9 eV. 126 reactions' tops moved by 0.15 eV (13% of their mean distance from the gas's level): 12 were lower by 0.2 to 1.3 eV, and 14 higher by 0.2 to 1.0. So the fastest rate at 250 °C moved over a hundredfold on 17 of 75 faces. Both searches share their potentials and their rules for sites, and can miss the same path.", "Outside the rates, energies are electronic ones, extrapolated to no smearing, with no zero-point, thermal or entropy terms and no spin–orbit coupling. They hold for this slab and coverage, and the slab's size wasn't varied for this case.", "These are calculated steps on ideal slabs, and no forecast of whether or where a film grows, even where the methods agree. A rule that we built on such steps called 22 of 50 published cases of selective deposition rightly (44%), where always saying “no selectivity” gets 25."], "on_the_full_layer": {"the_layer_alone": {"room_above_the_roomiest_site_Å": 2.4, "loewdin_charges_e": {"mean of all atoms": 0.09}, "work_function_eV": 2.84, "dipole_e_Å": 1.8}, "binding": {"value": {"quantity": "adsorption energy of the whole precursor, which is negative where it binds", "eV": {"r²SCAN+rVV10": -0.67, "optB88-vdW": -0.76, "rev-vdW-DF2": -0.58}, "agreement": "The slab's 3 methods with dispersion agree on the sign, and span 0.18 eV, or 27% of r²SCAN+rVV10's value."}, "held_by": "no bond or hydrogen bond, going by distances", "shortest_distances_Å": {"its Al to an inhibitor's C": 2.64}, "height_of_its_Al_above_the_undisturbed_layer's_highest_heavy_atom_Å": 2.1, "bader_charge_of_the_bound_molecule_e": -0.02}, "reactions": [{"sort": "scission of its Al–Et bond", "equation": "AlEt₃ → AlEt₂* + Et*"}, {"sort": "scission of one of its C–H bonds", "equation": "AlEt₃ → C₆H₁₄Al* + H*, by C–H scission"}, {"sort": "an attack at the N that anchors the inhibitor, with a ligand going to the face's W", "equation": "[C₅H₁₄NSi]* + AlEt₃ → Et* + [C₅H₁₄NSi]AlEt₂*", "outcome": "DFT converged a saddle, which in the learned potential leads from the whole precursor to the products. On the way in between the inhibitors, the potential found no hump that lay above both its own top of the reaction and a level 1.1 eV under the gas.", "values": [{"quantity": "energy of the saddle, from the layer and the gas apart", "eV": {"r²SCAN+rVV10": 1.34, "optB88-vdW": 1.22, "rev-vdW-DF2": 1.45}, "agreement": "The slab's 3 methods with dispersion agree on the sign, and span 0.23 eV, or 17% of r²SCAN+rVV10's value."}, {"quantity": "barrier, from the bound precursor to the saddle", "eV": {"r²SCAN+rVV10": 2.01, "optB88-vdW": 1.98, "rev-vdW-DF2": 2.03}, "agreement": "The slab's 3 methods with dispersion span 0.05 eV, or 2% of r²SCAN+rVV10's value."}, {"quantity": "reaction energy with all the products on the surface, from the layer and the gas apart", "eV": {"r²SCAN+rVV10": 0.16, "optB88-vdW": 0.19, "rev-vdW-DF2": 0.31}, "agreement": "The slab's 3 methods with dispersion agree on the sign, and span 0.15 eV, or 94% of r²SCAN+rVV10's value."}], "states": [{"state": "the reaction's top", "energy_eV": 1.34, "lengths_Å": {"Al148–N140": 2.01, "Al148–C150": 2.48, "C150–W67": 3.28}, "height_of_its_Al_above_the_undisturbed_layer's_highest_heavy_atom_Å": -0.4, "bonded_neighbours_Å": {"W67": "10 W at 2.66 to 3.18", "N140": "C141 1.50, C139 1.50, Si127 1.86, Al148 2.01", "Al148": "C164 1.96, C157 1.97, C150 2.48, N140 2.01", "C150": "H155 1.10, H154 1.10, C149 1.51, W83 2.43, Al148 2.48"}, "bader_charges_e": {"W67": -0.06, "N140": -1.57, "Al148": 2.36, "C150": -0.45}, "loewdin_charges_e": {"W67": 0.1, "N140": -0.45, "Al148": 1.09, "C150": -0.56, "mean of all atoms": 0.08}, "work_function_eV": 2.73, "dipole_e_Å": 1.9}, {"state": "the products on the surface", "energy_eV": 0.16, "lengths_Å": {"Al148–N140": 1.95, "Al148–C150": 6.08, "C150–W67": 2.45}, "height_of_its_Al_above_the_undisturbed_layer's_highest_heavy_atom_Å": 1.1, "bonded_neighbours_Å": {"W67": "H155 2.03, C150 2.45, 10 W at 2.67 to 3.18", "N140": "C141 1.49, C139 1.49, Si127 1.83, Al148 1.95", "Al148": "N140 1.95, C164 1.95, C157 1.96, C135 2.33", "C150": "H154 1.13, H155 1.15, C149 1.54, W83 2.26, W67 2.45, W84 2.59"}, "bader_charges_e": {"W67": 0.1, "N140": -1.66, "Al148": 2.38, "C150": -0.44}, "loewdin_charges_e": {"W67": 0.16, "N140": -0.44, "Al148": 1.13, "C150": -0.52, "mean of all atoms": 0.08}, "work_function_eV": 2.13, "dipole_e_Å": 2.38}]}], "rates": {"celsius": [150, 250, 350], "gas_pressure_Pa": 10, "log10_collisions_with_a_site_per_second": [4.4, 4.3, 4.3], "the_whole_molecule": {"vibrations": "estimated", "entropy_of_adsorption_J_per_mol_K_at_250_C_and_1_bar": -180, "desorption": {"log10_prefactor_per_second_at_250_C": 17.5, "arrhenius_activation_energy_eV_at_250_C": {"r²SCAN+rVV10": 0.56, "optB88-vdW": 0.65}, "log10_rate_constant_per_second": {"r²SCAN+rVV10": [10.8, 12.1, 13.0], "rev-vdW-DF2": [12.0, "at once", "at once"], "optB88-vdW": [9.7, 11.2, 12.2], "spread": [2.3, null, null]}}, "log10_share_of_sites_taken_if_it_did_not_react": {"r²SCAN+rVV10": [-6.5, -7.8, -8.7], "rev-vdW-DF2": [-7.6, -8.7, -9.4], "optB88-vdW": [-5.4, -6.9, -7.9], "spread": [2.2, 1.8, 1.5]}}, "reactions": [{"equation": "AlEt₃ → AlEt₂* + Et*"}, {"equation": "AlEt₃ → C₆H₁₄Al* + H*, by C–H scission"}, {"equation": "[C₅H₁₄NSi]* + AlEt₃ → Et* + [C₅H₁₄NSi]AlEt₂*, where the inhibitor's group is in square brackets", "note": "By r²SCAN+rVV10 at 250 °C its product mostly falls back, so its rate rests on the assumed further step, and would be higher if that is quicker.", "vibrations": "estimated", "over_its_transition_state_from_the_bound_molecule": {"log10_prefactor_per_second_at_250_C": 9.0, "log10_rate_constant_per_second": {"r²SCAN+rVV10": [-14.3, -9.8, -6.8], "rev-vdW-DF2": [-14.6, -10.1, -7.0], "optB88-vdW": [-14.0, -9.6, -6.6], "spread": [0.6, 0.5, 0.4]}}, "log10_rate_per_site_per_second_if_it_were_the_only_reaction": {"r²SCAN+rVV10": [-20.8, -18.4, -18.0], "rev-vdW-DF2": [-22.2, -19.8, -19.2], "optB88-vdW": [-19.5, -18.6, -18.2], "spread": [2.7, 1.4, 1.2]}}]}}, "on_the_layer_with_one_molecule_missing": {"the_layer_alone": {"room_above_the_roomiest_site_Å": 4.3, "work_function_eV": 3.26, "dipole_e_Å": 1.46}, "binding": {"value": {"quantity": "adsorption energy of the whole precursor, which is negative where it binds", "eV": {"r²SCAN+rVV10": -2.61, "optB88-vdW": -2.29, "rev-vdW-DF2": -2.25}, "agreement": "The slab's 3 methods with dispersion agree on the sign, and span 0.36 eV, or 14% of r²SCAN+rVV10's value."}, "held_by": "bonding of its Al to the face's W and bonding of its C to the face's W", "shortest_distances_Å": {"its Al to the face's W": 2.7}, "height_of_its_Al_above_the_undisturbed_layer's_highest_heavy_atom_Å": -2.6, "bader_charge_of_the_bound_molecule_e": -0.16}, "reactions": [{"sort": "scission of its Al–Et bond", "equation": "AlEt₃ → AlEt₂* + Et*", "outcome": "DFT converged a saddle, which in the learned potential leads from the whole precursor to the products. On the way in between the inhibitors, the potential found no hump that lay above both its own top of the reaction and a level 1.1 eV under the gas.", "values": [{"quantity": "energy of the saddle, from the layer and the gas apart", "eV": {"r²SCAN+rVV10": -2.37, "optB88-vdW": -2.05, "rev-vdW-DF2": -2.01}, "agreement": "The slab's 3 methods with dispersion agree on the sign, and span 0.36 eV, or 15% of r²SCAN+rVV10's value."}, {"quantity": "barrier, from the bound precursor to the saddle", "eV": {"r²SCAN+rVV10": 0.23, "optB88-vdW": 0.24, "rev-vdW-DF2": 0.24}, "agreement": "The slab's 3 methods with dispersion span 0.01 eV, or 4% of r²SCAN+rVV10's value."}, {"quantity": "that top less the same reaction's on the clean face, each from its own reactants apart, in its own cell and at its own best site, which needn't be the same one", "eV": {"r²SCAN+rVV10": 0.34, "optB88-vdW": 0.11, "rev-vdW-DF2": 0.25}, "agreement": "The slab's 3 methods with dispersion agree on the sign, and span 0.23 eV, or 68% of r²SCAN+rVV10's value."}, {"quantity": "reaction energy with all the products on the surface, from the layer and the gas apart", "eV": {"r²SCAN+rVV10": -2.55, "optB88-vdW": -2.2, "rev-vdW-DF2": -2.18}, "agreement": "The slab's 3 methods with dispersion agree on the sign, and span 0.37 eV, or 15% of r²SCAN+rVV10's value."}], "states": [{"state": "the reaction's top", "energy_eV": -2.37, "lengths_Å": {"Al127–C136": 2.66, "Al127–W84": 2.7, "C136–W64": 2.27}, "height_of_its_Al_above_the_undisturbed_layer's_highest_heavy_atom_Å": -2.7, "bonded_neighbours_Å": {"W64": "C136 2.27, 10 W at 2.73 to 3.22, Al127 2.84", "W84": "C129 2.61, Al127 2.70, 10 W at 2.73 to 3.26", "Al127": "C143 2.00, C129 2.04, W81 2.66, W84 2.70, W64 2.84, W80 3.25", "C136": "H141 1.10, H140 1.11, C135 1.52, W64 2.27"}, "bader_charges_e": {"W64": 0.22, "W84": 0.03, "Al127": 1.94, "C136": -0.36}, "work_function_eV": 3.19, "dipole_e_Å": 1.52}, {"state": "the products on the surface", "energy_eV": -2.55, "lengths_Å": {"Al127–C136": 3.34, "Al127–W84": 2.68, "C136–W64": 2.24}, "height_of_its_Al_above_the_undisturbed_layer's_highest_heavy_atom_Å": -2.7, "bonded_neighbours_Å": {"W64": "C136 2.24, 10 W at 2.70 to 3.21, Al127 3.03", "W84": "C129 2.65, Al127 2.68, 10 W at 2.72 to 3.26", "Al127": "C143 2.00, C129 2.05, W81 2.63, W84 2.68, W64 3.03, W80 3.05", "C136": "H141 1.09, H140 1.14, C135 1.53, W64 2.24, W69 2.51"}, "bader_charges_e": {"W64": 0.27, "W84": 0.01, "Al127": 1.83, "C136": -0.37}, "work_function_eV": 3.2, "dipole_e_Å": 1.51}], "positions_Å": {"the reaction's top": "W64 2.30 3.79 12.76; W80 0.02 0.03 12.63; W81 -0.23 2.75 12.62; W84 2.57 1.07 12.74; Al127 1.18 2.15 14.79; C128 3.31 1.10 16.49; C129 2.44 0.63 15.32; H130 3.76 0.26 17.02; H131 4.13 1.74 16.14; H132 2.74 1.68 17.22; H133 1.66 -0.06 15.67; H134 3.07 -0.02 14.67; C135 1.96 5.38 15.56; C136 2.79 4.28 14.92; H137 0.91 5.09 15.66; H138 2.33 5.71 16.54; H139 1.94 6.29 14.93; H140 3.85 4.58 14.94; H141 2.83 3.43 15.63; C142 -0.42 1.32 17.11; C143 0.13 2.58 16.43; H144 -0.98 0.71 16.39; H145 0.37 0.69 17.51; H146 -1.10 1.55 17.93; H147 0.73 3.16 17.14; H148 -0.70 3.23 16.13"}}], "not_searched": ["No further reaction was searched, since in the learned potential the precursor reacts freely with the face itself."], "rates": {"celsius": [150, 250, 350], "gas_pressure_Pa": 10, "log10_collisions_with_a_site_per_second": [4.4, 4.3, 4.3], "the_whole_molecule": {"vibrations": "estimated", "entropy_of_adsorption_J_per_mol_K_at_250_C_and_1_bar": -228, "desorption": {"log10_prefactor_per_second_at_250_C": 20.0, "arrhenius_activation_energy_eV_at_250_C": {"r²SCAN+rVV10": 2.55, "rev-vdW-DF2": 2.19, "optB88-vdW": 2.23}, "log10_rate_constant_per_second": {"r²SCAN+rVV10": [-10.4, -4.6, -0.6], "rev-vdW-DF2": [-6.1, -1.1, 2.3], "optB88-vdW": [-6.6, -1.5, 1.9], "spread": [4.3, 3.5, 2.9]}}, "log10_share_of_sites_taken_if_it_did_not_react": {"r²SCAN+rVV10": [0.0, 0.0, 0.0], "rev-vdW-DF2": [0.0, 0.0, 0.0], "optB88-vdW": [0.0, 0.0, 0.0], "spread": [0.0, 0.0, 0.0]}}, "reactions": [{"equation": "AlEt₃ → AlEt₂* + Et*", "note": "By r²SCAN+rVV10 at 150 °C its product mostly falls back, so its rate rests on the assumed further step, and would be higher if that is quicker, as when its parts move apart on the metal or one of them desorbs.", "vibrations": "estimated", "over_its_transition_state_from_the_bound_molecule": {"log10_prefactor_per_second_at_250_C": 12.4, "arrhenius_activation_energy_eV_at_250_C": {"r²SCAN+rVV10": 0.22, "rev-vdW-DF2": 0.23, "optB88-vdW": 0.23}, "log10_rate_constant_per_second": {"r²SCAN+rVV10": [9.8, 10.3, 10.6], "rev-vdW-DF2": [9.7, 10.2, 10.6], "optB88-vdW": [9.7, 10.2, 10.5], "spread": [0.1, 0.1, 0.1]}}, "log10_reverse_rate_constant_per_second": {"r²SCAN+rVV10": [10.5, 10.9, 11.2], "rev-vdW-DF2": [10.6, 10.9, 11.2], "optB88-vdW": [10.8, 11.1, 11.3], "spread": [0.3, 0.2, 0.1]}, "log10_rate_of_first_reaching_its_product_per_site_per_second": {"r²SCAN+rVV10": [4.4, 4.3, 4.3], "rev-vdW-DF2": [4.4, 4.3, 4.3], "optB88-vdW": [4.4, 4.3, 4.3], "spread": [0.0, 0.0, 0.0]}, "log10_rate_per_site_per_second": {"r²SCAN+rVV10": [-0.8, -0.6, -0.5], "rev-vdW-DF2": [-0.9, -0.7, -0.6], "optB88-vdW": [-1.2, -0.9, -0.8], "spread": [0.4, 0.3, 0.3]}}]}}, "run_times": ["annealing of the layer with the learned potential PET-MAD and D3(BJ), 2 runs (126 to 147 atoms): 424 to 437 s each on 16 vCPUs (AMD EPYC).", "search for the precursor's poses on the layer with the learned potential PET-MAD and D3(BJ), 2 runs (148 to 169 atoms): 649 to 887 s each on 16 vCPUs (Intel Xeon).", "search for the precursor's reaction in the layer with the learned potential PET-MAD and D3(BJ), 4 runs (148 to 169 atoms): 2,384 to 4,995 s each on 16 vCPUs (AMD EPYC, Intel Xeon).", "r²SCAN+rVV10 relaxation of a molecule in the DFT code, with the learned potential PET-MAD choosing the steps (22 atoms): 40 s on 8 vCPUs (AMD EPYC).", "r²SCAN+rVV10 single point of a molecule in the DFT code, with a search for lower electronic states (22 atoms): 35 s on 8 vCPUs (AMD EPYC).", "r²SCAN+rVV10 relaxation, with the learned potential PET-MAD choosing the steps, 11 runs (126 to 169 atoms): 56 to 1,442 s each on 16 vCPUs (AMD EPYC, Intel Xeon).", "anneals by molecular dynamics, and relaxations with a learned potential, and not DFT, 10 runs (148 to 169 atoms): 51 to 159 s each on one shared H100.", "r²SCAN+rVV10 single point, with a search for lower electronic states, 14 runs (126 to 169 atoms): 612 to 3,892 s each on 16 vCPUs (AMD EPYC, Intel Xeon).", "r²SCAN+rVV10 search for a saddle in the DFT code, with the learned potential PET-MAD choosing the steps, 6 runs (148 to 169 atoms): 347 to 1,382 s each on 16 vCPUs (AMD EPYC, Intel Xeon).", "r²SCAN+rVV10 held relaxation, with the learned potential PET-MAD choosing the steps, 2 runs (169 atoms): 575 to 608 s each on 16 vCPUs (Intel Xeon).", "rev-vdW-DF2 single point, with a search for lower electronic states, 14 runs (126 to 169 atoms): 454 to 2,017 s each on 16 vCPUs (AMD EPYC, Intel Xeon).", "optB88-vdW single point, with a search for lower electronic states, 14 runs (126 to 169 atoms): 463 to 2,540 s each on 16 vCPUs (AMD EPYC, Intel Xeon).", "rev-vdW-DF2 single point of a molecule in the DFT code, with a search for lower electronic states (22 atoms): 35 s on 8 vCPUs (AMD EPYC).", "optB88-vdW single point of a molecule in the DFT code, with a search for lower electronic states (22 atoms): 35 s on 8 vCPUs (AMD EPYC)."]}